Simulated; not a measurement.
{"formula": "BaSm2PdO5", "space_group": "P4/mbm", "property": "orbital make-up of the electronic states", "method": {"name": "r²SCAN, with Löwdin's projections of the states", "program": "our DFT code", "known_error": "In our tests on 61 crystals, our DFT code and VASP agreed within 0.05 eV on a centre and 1 point on a share nine times in ten, but another choice of orbitals often changes a share by 10 to 60% of itself, and typically moves a centre by 0.1 eV, or by 0.3 for an early metal's d and 0.7 for a metal's p."}, "notes": ["Our DFT code projects the states on free atoms' orbitals, made orthogonal by Löwdin's method, and our own script averages over energy, so counts and shares are approximate.", "A shell's centre is the mean energy of the middle 80% of its filled states, over all its element's atoms, and its marks are the means around their 10% and 90% points. Its count includes its share of the bonds, so a formally empty shell has one too.", "What a shell has below the lowest energy that is counted, as in the 2s bands of N, O and F, is left out, so its count can be short.", "Energies are from the valence-band top, and states are counted down to −12 eV, or −17 for Ba 5p. A shell may have gaps between its marks, so its centre is a mean and needn't be a level. Weight in a distant band can pull a mark far out, and the centre too.", "The shares of the highest filled and the lowest empty state are means over any states that are degenerate with them. Those within 0.3 eV can differ, since a flatter band nearby can outweigh that state.", "The rest of the states lies in shells that aren't named, such as most elements' outer s, or in no orbital, as between the atoms. Most metals' empty p shells aren't projected on, so their neighbours' counts and shares take in part of that weight.", "The empty d shell of Ba is projected on for the shares, and not for the counts.", "The d shells of Ba and Sm are wide enough to take in part of the neighbours' states, so their weight in the filled states can be too high.", "These states are calculated without spin–orbit coupling, which would split Ba 5p.", "The remaining notes are on the crystal's structure and ground state.", "Sm is calculated as trivalent, with its 4f electrons held in the core, so their moment and levels are left out. Its PAW file is pslibrary's, regenerated with an added f projector that was set by agreement with VASP.", "Sm's empty 4f level may really lie below the conduction band, and narrow the gap.", "The gap in r²SCAN is usually too narrow, unless a real 4f level lies inside it."], "values": {"filled_shells": {"Ba 5p": {"electrons_per_atom": 5.9, "centre_eV": -11.53, "lower_mark_eV": -11.6, "upper_mark_eV": -10.6}, "Sm 5d": {"electrons_per_atom": 1.3, "centre_eV": -2.91, "lower_mark_eV": -4.9, "upper_mark_eV": -1.1}, "Pd 4d": {"electrons_per_atom": 8.5, "centre_eV": -2.31, "lower_mark_eV": -5.0, "upper_mark_eV": -0.2}, "O 2p": {"electrons_per_atom": 5.0, "centre_eV": -2.44, "lower_mark_eV": -4.6, "upper_mark_eV": -0.5}}, "shares_within_0.3_eV_of_the_valence_band_top_percent": {"O 2p": 55, "Pd 4d": 40, "Sm 5d": 2, "Ba 5d": 1, "the rest": 2}, "shares_within_0.3_eV_of_the_conduction_band_bottom_percent": {"Pd 4d": 46, "O 2p": 35, "Sm 5d": 9, "Ba 5d": 1, "the rest": 10}, "shares_of_the_highest_filled_state_percent": {"O 2p": 60, "Pd 4d": 36, "Ba 5d": 2, "Sm 5d": 1, "the rest": 1}, "shares_of_the_lowest_empty_state_percent": {"Pd 4d": 45, "O 2p": 32, "Sm 5d": 12, "Ba 5d": 1, "the rest": 11}}, "structure": {"cell": {"a": 6.665, "c": 5.894}, "sites": [["Ba", "2a", 0, 0, 0], ["Sm", "4h", 0.1727, 0.6727, 0.5], ["Pd", "2d", 0, 0.5, 0], ["O", "2b", 0, 0, 0.5], ["O", "8k", 0.3592, 0.8592, 0.2534]], "relaxed_in": "r²SCAN", "starting_structure": "a measured one from the Crystallography Open Database"}, "ground_state": {"method": "r²SCAN", "program": "our DFT code", "energy_above_hull_meV_per_atom": 0, "magnetic_order_without_4f_moments": "none"}, "notes_on_the_results": {"notes": ["The highest energy at which Ba 5p holds most of the states is −11.20 eV, and the next band begins 5.80 eV above that."]}, "run_times": {"this_property": ["Our DFT code, r²SCAN single point with density of states, 2 runs (18 atoms, 80 k-points, 810-point k-mesh for the density of states): 20 to 22 s each on 16 vCPUs (AMD EPYC).", "Of these, the runs added for the analysis of the shells (methods run: r²SCAN) used 5.3 vCPU-minutes.", "Of these, the runs added for the analysis of the band edges (methods run: r²SCAN) used 5.9 vCPU-minutes.", "A calculation may also rest on runs that weren't added for it."]}}